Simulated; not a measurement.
{"formula": "SrSn2Te3", "space_group": "P-3m1", "property": "band gap", "method": {"name": "HSE06, without phonons or spin–orbit coupling, but for the values that name the coupling", "program": "dft", "known_error": "In our tests on 150 semiconductors to which it gave 1 to 4 eV, HSE06 missed the measured gap by 0.3 eV on average, and was up to about 1 eV too narrow in ionic ones."}, "notes": ["The change that spin–orbit coupling makes to the gap is from HSE06 made self-consistent with it.", "In our tests on 16 gaps under 4 eV, HSE06 with the coupling was 0.2 eV narrower than measured on average, and it can be 1 eV narrower in an ionic crystal."], "structure": {"cell": {"a": 4.564, "c": 11.264}, "sites": [["Sr", "1a", 0, 0, 0], ["Sn", "2d", "1/3", "2/3", 0.3404], ["Te", "1b", 0, 0, 0.5], ["Te", "2d", "1/3", "2/3", 0.8222]], "relaxed_in": "r²SCAN+rVV10", "starting_structure": "a calculated one from the Open Quantum Materials Database"}, "values": {"band_gap_eV": 1.03, "gap_type": "direct", "valence_top_at": "Γ", "conduction_bottom_at": "Γ", "least_direct_gap_eV": 1.03, "band_gap_with_spin_orbit_eV": 0.84, "least_direct_gap_with_spin_orbit_eV": 0.84}, "ground_state": {"method": "r²SCAN+rVV10", "program": "dft", "energy_above_hull_meV_per_atom": 48, "band_gap_eV": 0.84, "band_gap_with_spin_orbit_eV": 0.65, "magnetic_order": "none"}, "notes_on_the_results": {"notes": ["The remaining notes are on the crystal's structure and ground state.", "Another structure of this formula, one from Alexandria in space group Immm, lies 8 meV per atom below the crystal."]}, "run_times": {"this_property": ["HSE06 single point with band energies (6 atoms, 72 k-points, bands at 2 k-points): 18 s on 16 vCPUs (AMD EPYC).", "HSE06 single point (6 atoms, 36 k-points): 9 s on 16 vCPUs (AMD EPYC).", "HSE06+SOC single point (6 atoms, 36 k-points): 36 s on 16 vCPUs (AMD EPYC).", "Together these used 17 vCPU-minutes."]}}